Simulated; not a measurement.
{"formula": "Y2Cu(SO4)2(TeO3)2", "space_group": "P-1", "property": "vacancy", "of": {"defect": "S vacancy", "charge": 0}, "method": {"name": "r²SCAN supercell, relaxed in a fixed cell", "program": "dft", "known_error": "In 25 pure metals the vacancy's energy was 0.3 eV from the measured one on average and up to 1.1 eV off, and five vacancies other than O's in compounds with a gap were 0.2 to 1.1 eV too low; no alloy or metallic compound was checked, and of magnetic compounds only two oxides, whose O vacancies were 0.3 and 0.9 eV too high."}, "notes": ["It is in an antiferromagnetic supercell of 126 atoms that repeats every 11.9 Å.", "In the compound the chemical potential of S is at most its element's, and wherever it is lower, the vacancy costs less by as much.", "Only the neutral defect was calculated, though in a crystal with a gap a charged one may cost less.", "The values leave out spin–orbit coupling.", "The remaining notes are on the crystal's structure and ground state.", "r²SCAN can choose the wrong magnetic order, or give one to a crystal that really has none."], "caution": "The crystal's structure or ground state is in some doubt; see the notes after the results.", "values": {"formation_energy_with_its_atom_put_in_its_element_eV": 8.71, "the_same_with_no_atom_moved_eV": 14.14, "element_as": "orthorhombic S₈ (space group Fddd)", "change_of_net_moment_muB": 0.0}, "structure": {"cell": {"a": 5.162, "b": 7.847, "c": 8.132, "alpha": 62.34, "beta": 74.11, "gamma": 85.26}, "sites": [["Y", "2i", 0.0673, 0.2505, 0.5206], ["Cu", "1a", 0, 0, 0], ["Te", "2i", 0.4925, 0.7279, 0.1528], ["S", "2i", 0.2568, 0.7461, 0.7507], ["O", "2i", 0.1477, 0.5842, 0.7391], ["O", "2i", 0.1415, 0.7436, 0.937], ["O", "2i", 0.1773, 0.9212, 0.5935], ["O", "2i", 0.2528, 0.928, 0.1562], ["O", "2i", 0.2542, 0.56, 0.3885], ["O", "2i", 0.2705, 0.1864, 0.7568], ["O", "2i", 0.4473, 0.2606, 0.2861]], "relaxed_in": "r²SCAN", "starting_structure": "a measured one from the Crystallography Open Database"}, "ground_state": {"method": "r²SCAN", "program": "dft", "energy_above_hull_meV_per_atom": 0, "magnetic_order": "antiferromagnetic"}, "notes_on_the_results": {"notes": ["Relaxing moves the nearest atoms: 4 O by between 0.22 Å inwards and 0.16 Å outwards. That counts only the distance from the site, and the whole move is up to 1.70 Å. The distances that shorten by 0.4 Å or more, to under 3.6 Å, are 1 O–Y from 4.13 to 2.42 Å, 2 O–O from 2.43 to 1.32 Å, 1 O–Y from 3.92 to 3.32 Å, 1 O–Y from 4.13 to 3.35 Å, 1 O–Y from 4.02 to 3.46 Å, 1 Cu–O from 3.51 to 2.96 Å and 9 more, which may include new bonds.", "The crystal's gap in r²SCAN is 1.69 eV, and the vacancy leaves 1.0 electrons in it, about 0.4 eV above the valence band, and 1.0 electrons in it, about 0.8 eV above the valence band. Its empty levels lie down to about 0.2 eV under the conduction band.", "A learned potential (PET-OMat) gave DFT its first guess. It also pushed the atoms around this vacancy to look for other minima, and the lowest that it reached in that way led DFT to a higher form. Ten further starting structures for DFT had a new bond or two between the vacancy's anions, or one anion moved into the empty site. One of the first kind gave the lowest form. Also relaxed: the same site from a pushed guess, 0.03 eV higher (its largest move is O's 2.30 Å, its shortest new contact is O–O at 1.32 Å and its highest filled level lies about 0.8 eV above the valence band); the same site from a starting structure with bonded anions, 0.28 eV higher (its largest move is O's 1.61 Å, its shortest new contact is O–O at 1.31 Å and its highest filled level lies about 0.9 eV above the valence band); the same site from a starting structure with an anion in the empty site, 0.97 eV higher (its largest move is O's 1.50 Å and its shortest new contact is O–O at 1.37 Å); the same site from a starting structure with an anion in the empty site, 1.07 eV higher; the same site from a starting structure with an anion in the empty site, 1.11 eV higher; the same site from a starting structure with an anion in the empty site, 1.42 eV higher; the same site from a starting structure with bonded anions, 1.81 eV higher; the same site from the undistorted crystal, 2.19 eV higher; the same site from a starting structure with bonded anions, 2.24 eV higher; the same site from a starting structure with bonded anions, 2.42 eV higher.", "The remaining notes are on the crystal's structure and ground state.", "Without a U, the gap in r²SCAN of a compound with moments on an open d shell can be several times too narrow."]}, "run_times": {"this_property": ["The learned potential PET-OMat, relaxations of a supercell with a vacancy (125 atoms, 1 defect position): 4.0 min on 16 vCPUs (Intel Xeon).", "r²SCAN relaxation in a fixed cell, 13 runs (8 k-points, spin-polarised): from 1.8 min (126 atoms, 5 steps) to 28 min (125 atoms, 24 steps) on 16 vCPUs, summing to 1.8 h.", "r²SCAN single point, 6 runs (spin-polarised): from 20 s (42 atoms, 36 k-points) to 3.9 min (125 atoms, 12 k-points) on 16 vCPUs, summing to 13 min.", "Together these used 34 vCPU-hours.", "Its runs, timed or not, include those on the perfect crystal, but not any shared ones behind its element's energy."]}}